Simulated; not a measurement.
{"formula": "Na3WO3N", "space_group": "Pmn2_1", "property": "spin–orbit splittings at the band edges", "method": {"name": "r²SCAN with spin–orbit coupling", "program": "dft", "known_error": "In our tests on 11 semiconductors with no atom heavier than tellurium, r²SCAN's split-off energies were typically 5% under the measured ones (in Carrier and Wei, arXiv:cond-mat/0403409), while its gaps are usually too narrow, and its spin splittings have had only one test against measurement (Sakano et al., arXiv:1205.3005)."}, "notes": ["The bands, and so the gap, were made self-consistent with spin–orbit coupling, with no atom moved.", "Coordinates of k are in the reciprocal axes of the conventional cell.", "The remaining notes are on the crystal's structure and ground state.", "In a wide-gap oxide of Ti, V, Nb, Ta, Mo or W, the gap in r²SCAN is typically 0 to 15% below the measured edge of absorption, by our tests."], "structure": {"cell": {"a": 7.305, "b": 6.2, "c": 5.567}, "sites": [["Na", "2a", 0, 0.1698, 0], ["Na", "4b", 0.2447, 0.3285, 0.4974], ["W", "2a", 0, 0.8287, 0.4869], ["O", "2a", 0, 0.1112, 0.5844], ["O", "4b", 0.2074, 0.6876, 0.5863], ["N", "2a", 0, 0.8256, 0.1716]], "relaxed_in": "r²SCAN", "starting_structure": "a calculated one from the Open Quantum Materials Database"}, "values": {"r²SCAN_gap_without_the_coupling_eV": 3.83, "r²SCAN_gap_with_the_coupling_eV": 3.8, "valence_top_at": "near k = (0, 0.5, 0.33)", "conduction_bottom_at": "Γ", "valence_spin_splitting_meV": 0, "conduction_spin_splitting_meV": 0, "conduction_spin_splitting_coefficient_α_eV_Å": "under 0.05"}, "ground_state": {"method": "r²SCAN", "program": "dft", "energy_above_hull_meV_per_atom": 0, "magnetic_order": "none"}, "notes_on_the_results": {"notes": ["Without the coupling, neither edge is a threefold level that lies clear of the other bands, so no split-off energy is given.", "Spins at the valence edge: the band's two branches lie within 1 meV of each other. The edge lies 0.188 Å⁻¹ from the zone-boundary point k = (0, 0.5, 0.5), where time reversal makes them meet, and 46 meV higher than the band there. That is more than the splitting, so the edge has been moved by something else, and no linear coefficient describes it.", "Spins at the conduction edge: the band's two branches lie within 1 meV of each other. Near Γ they have no splitting that is linear in k, or one with a coefficient under 0.05 eV Å. The fit gives about 0.030, which is too small to be resolved here."]}, "run_times": {"this_property": ["r²SCAN+SOC single point with band energies (16 atoms, 36 k-points, with a search for the band edges over many further k-points): 58 s on 16 vCPUs (Intel Xeon)."]}}